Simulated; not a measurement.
{"formula": "Y6CN2", "space_group": "C2/m", "property": "Bader charges", "method": {"name": "r²SCAN+rVV10, with Bader's analysis of the density", "program": "our DFT code", "known_error": "In our tests on over 100 crystals, our DFT code's and VASP's mean charges of an element differed by 0.01 e in the median, and by about 0.3 e at most, in perchlorates, where our DFT code's match a calculation with all the electrons."}, "notes": ["Sites are numbered by element in the order of the structure's list, and are given only where an element's atoms differ by 0.05 e or more.", "A Bader charge is not an oxidation state: in a salt it's usually smaller, and in an alloy it also counts how the atoms share the space.", "Our own script averages the atoms' charges, and gives any maximum of the density on a bond between two like atoms of a non-metal or metalloid to those atoms.", "Electrons between the atoms, as in an electride, count as an atom's unless the density has a maximum there."], "caution": "The crystal's structure or ground state is in some doubt; see the notes after the results.", "values": {"mean_charges_e": {"Y": 1.11, "C": -2.4, "N": -2.06}, "charges_of_unlike_sites_e": {"Y1": 1.16, "Y2": 0.87, "Y3": 1.3}, "mean_basin_volumes_Å3": {"Y": 23.2, "C": 20.5, "N": 16.8}, "electrons_outside_the_atoms_per_formula_unit": 0.13}, "structure": {"cell": {"a": 13.415, "b": 3.548, "c": 8.554, "beta": 106.98}, "sites": [["Y", "4i", 0.0372, 0, 0.2995], ["Y", "4i", 0.2966, 0, 0.3711], ["Y", "4i", 0.368, 0, 0.9626], ["C", "2a", 0, 0, 0], ["N", "4i", 0.3315, 0, 0.6621]], "relaxed_in": "r²SCAN+rVV10", "starting_structure": "a calculated one from the Alexandria database"}, "ground_state": {"method": "r²SCAN+rVV10", "program": "our DFT code", "energy_above_hull_meV_per_atom": 40, "magnetic_order": "antiferromagnetic"}, "notes_on_the_results": {"notes": ["The density has maxima away from the nuclei, whose 0.13 electrons per formula unit belong to no atom.", "The remaining notes are on the crystal's structure and ground state.", "Only some starts reach its moments, and DFT often gives such a metal moments that the real one lacks, so this one's may not be real."]}, "run_times": {"this_property": ["Our DFT code, r²SCAN+rVV10 single point with Bader charges (18 atoms, 240 k-points, spin-polarised): 67 s on 16 vCPUs (AMD EPYC)."]}}